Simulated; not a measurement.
{"formula": "SiO2", "space_group": "P4_12_12", "property": "Seebeck coefficient against doping and temperature", "of": {"carriers": "electrons"}, "method": {"name": "Boltzmann equation at a constant relaxation time, on HSE06's bands with spin–orbit coupling, as our own script fitted them to its levels and r²SCAN's", "program": "The DFT code and BoltzTraP2 26.3.1"}, "notes": ["BoltzTraP2 interpolated the bands from 118 k-points that symmetry leaves distinct, and misses further points near the edges by about 1 meV.", "Each mass is that of one parabolic band with as many electrons and the same conductivity or Seebeck coefficient.", "The values without an axis are for grains of all orientations side by side.", "While one sign of carrier conducts, the coefficient depends on how the relaxation time changes with energy, and not on its length. The second set of values has scattering in proportion to the density of states, which in doped crystals missed measurements by more, nearly always falling short, and sometimes had the wrong sign.", "The highest power factor is sought among the dopings of 10¹⁷ to 10²¹ per cm³ that give the coefficient the carriers' own sign, and leave the Fermi level within 0.5 eV of the gap.", "Doping only moves the Fermi level in the static crystal's bands, which is crude at 10²¹ per cm³. Phonon drag and polarons are left out, and whether the crystal can be so doped or so heated isn't calculated.", "The remaining notes are on the crystal's structure and ground state.", "A real form can lie above another if it is made at high pressure or temperature. DFT can also misrank two forms, as r²SCAN puts rutile above anatase, and hcp Co above bcc.", "The gap in r²SCAN is typically 20 to 30% too narrow, by our tests."], "caution": "Some of these results are doubtful; see the notes after them.", "values": {"net_doping_per_cm3": [1e+18, 1e+19, 1e+20, 1e+21], "seebeck_coefficient_microvolt_per_K": {"300 K": [-412, -221, -73, null], "600 K": [-502, -306, -130, null], "900 K": [-556, -359, -173, null]}, "seebeck_coefficient_with_scattering_by_density_of_states_microvolt_per_K": {"300 K": [-364, -178, -49, null], "600 K": [-455, -261, -95, null], "900 K": [-508, -312, -132, null]}, "seebeck_coefficient_by_axis_microvolt_per_K": {"a": {"300 K": [-412, -221, -73, null], "600 K": [-502, -306, -130, null], "900 K": [-556, -358, -173, null]}, "c": {"300 K": [-412, -221, -72, null], "600 K": [-502, -306, -130, null], "900 K": [-556, -359, -174, null]}}, "conductivity_over_relaxation_time_1e18_per_ohm_m_s": {"300 K": [0.052, 0.52, 5.1, null], "600 K": [0.051, 0.51, 5.0, null], "900 K": [0.05, 0.5, 5.0, null]}, "conductivity_over_relaxation_time_by_axis_1e18_per_ohm_m_s": {"a": {"300 K": [0.052, 0.52, 5.1, null], "600 K": [0.051, 0.51, 5.0, null], "900 K": [0.05, 0.5, 4.9, null]}, "c": {"300 K": [0.053, 0.53, 5.1, null], "600 K": [0.052, 0.52, 5.1, null], "900 K": [0.051, 0.51, 5.0, null]}}, "fermi_level_above_the_conduction_band_bottom_eV": {"300 K": [-0.06, 0.01, 0.14, null], "600 K": [-0.17, -0.05, 0.13, null], "900 K": [-0.31, -0.12, 0.1, null]}, "conductivity_mass_in_electron_masses": {"300 K": [0.54, 0.54, 0.55, null], "600 K": [0.55, 0.55, 0.56, null], "900 K": [0.56, 0.56, 0.57, null]}, "seebeck_mass_in_electron_masses": {"300 K": [0.53, 0.53, 0.54, null], "600 K": [0.54, 0.54, 0.54, null], "900 K": [0.54, 0.54, 0.54, null]}, "highest_power_factor_over_relaxation_time_1e10_W_per_m_K2_s": {"300 K": 3.1, "600 K": 8.5, "900 K": 16}, "doping_at_that_power_factor_per_cm3": {"300 K": 4e+19, "600 K": 1e+20, "900 K": 2e+20}, "seebeck_coefficient_at_that_power_factor_microvolt_per_K": {"300 K": -129, "600 K": -130, "900 K": -131}, "gap_of_these_bands_eV": 7.51}, "structure": {"cell": {"a": 4.984, "c": 6.926}, "sites": [["Si", "4a", 0.1982, 0.1982, 0], ["O", "8b", 0.1081, 0.7616, 0.4309]], "relaxed_in": "r²SCAN", "starting_structure": "a measured one from the Crystallography Open Database"}, "ground_state": {"method": "r²SCAN", "program": "dft", "energy_above_hull_meV_per_atom": 7, "magnetic_order": "none"}, "notes_on_the_results": {"notes": ["The bands are r²SCAN's, corrected by a fit to HSE06's own levels at 58 k-points. Near the edges the fit misses a point that is left out of it by about 1 meV, on average.", "The bands have a gap of 7.51 eV, against a gap of 6.34 eV in r²SCAN with spin–orbit coupling.", "Within 0.3 eV of their bottom, the conduction bands have minima at Γ (one valley).", "A null Seebeck coefficient at one doping is where the Fermi level would lie over 0.5 eV beyond the gap, which wasn't calculated.", "The remaining notes are on the crystal's structure and ground state.", "The crystal lies 7 meV per atom above another structure of this formula, a measured one (COD 9005017) in space group P3_221."], "on_the_method": {"known_error": "In our only tests with gaps over 1 eV in r²SCAN, on three oxides and TiCoSb, whose gaps reach 2.2 eV, it fell short of all 14 measured coefficients, typically by a third."}}, "run_times": {"this_property": ["r²SCAN+SOC single point with band energies, 4 runs (12 atoms, 64 k-points): from 9 s (bands at 10 k-points) to 19 s (bands at 93 k-points) on 16 vCPUs (AMD EPYC), summing to 53 s.", "Gaussian-process model of a hybrid's correction to the bands, 3 runs: 1 to 2 s each on 4 vCPUs (AMD EPYC), summing to 5 s.", "HSE06+SOC single point with band energies, 2 runs (12 atoms, 32 k-points, light settings): 2.4 min (bands at 20 k-points) and 3.3 min (bands at 28 k-points) on 16 vCPUs (AMD EPYC).", "BoltzTraP2, band interpolation and Boltzmann transport (12 atoms, 14 bands, 118 irreducible k-points): 5 s on 4 vCPUs (AMD EPYC).", "BoltzTraP2, band interpolation and search for valleys (12 atoms, 14 bands, 118 irreducible k-points): 2 s on 4 vCPUs (AMD EPYC).", "Together these used 1.8 vCPU-hours."]}}